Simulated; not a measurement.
{"formula": "V4FeRu3", "space_group": "Pmmm", "property": "magnetocrystalline anisotropy and orbital moments", "method": {"name": "r²SCAN with spin–orbit coupling, in the projected form, by second variation, summed by tetrahedra", "program": "dft", "known_error": "On 20 ferromagnetic metals in our tests, given their measured structures and orders, it had the measured easy direction for 16 and the anisotropy constant within a factor of two for 10, but another order can reverse its sign. r²SCAN has no unique form for spins that can tilt. On 60 random magnets with small cells, in the DFT code but with smearing, older PAW data and coarser k-meshes, the spin–orbit part in its multicollinear form, which we trust less, differed from the projected form's by a median of 21%, and had the other sign for 6. In the projected form, second variation came within 10% of self-consistent runs for 56 of the 58 of those that had both."}, "notes": ["These values belong to the calculated collinear order, which may well not be the real one, and another order would have others.", "The anisotropy is for 0 K, and includes the dipolar energy. We haven't tested the orbital moments against measurements.", "The remaining notes are on the crystal's structure and ground state.", "r²SCAN puts the magnetic metals Cr, Fe and Co too low in energy beside many of their compounds, so one that has been made can seem unstable, most of all where that element is among its competing phases.", "r²SCAN can give a metal moments that are too large, or that the real one lacks, and can choose the wrong order."], "values": {"anisotropy_constant_MJ_per_m3": 0.21, "anisotropy_energy_meV_per_magnetic_atom": 0.035, "easy_axis": "b", "hard_axis": "c", "direction_is_clear_of_the_k_point_error": true, "orbital_moments_μB": {"spins along b": {"V1": -0.005, "V2": -0.004, "V3": -0.012, "Fe": 0.04, "Ru1": 0.015, "Ru2": 0.01}, "spins along a": {"V1": -0.01, "V2": -0.007, "V3": -0.012, "Fe": 0.04, "Ru1": 0.013, "Ru2": 0.01}}}, "structure": {"cell": {"a": 2.972, "b": 4.218, "c": 8.399}, "sites": [["V", "1a", 0, 0, 0], ["V", "1c", 0, 0, 0.5], ["V", "2r", 0, 0.5, 0.2416], ["Fe", "1f", 0.5, 0.5, 0], ["Ru", "1h", 0.5, 0.5, 0.5], ["Ru", "2s", 0.5, 0, 0.2487]], "relaxed_in": "r²SCAN", "starting_structure": "a calculated one from the Alexandria database"}, "ground_state": {"method": "r²SCAN", "program": "dft", "energy_above_hull_meV_per_atom": 57, "magnetic_order": "ferrimagnetic"}, "notes_on_the_results": {"notes": ["In the calculated order, spins are opposed in all of the Fe–V3 pairs at 2.52 Å and in none of the Fe–Fe pairs at 2.97 Å. An element's sites are numbered as they come in the structure. The real crystal's pattern can be another.", "Spin–orbit coupling is added to the collinear state by second variation. In r²SCAN the spin moments within atomic spheres are V1 −0.18, V2 −0.71, V3 −0.69, Fe 2.51, Ru1 0.20, Ru2 0.18 μB. The magnetic atoms are taken to be those of V2, V3 and Fe.", "The easiest direction is b. Spins along a cost 0.0350 meV per magnetic atom more, and along c, the hardest, 0.0568. The barrier between the first two is K = 0.213 MJ/m³, to within about 0.048 from the k-points and how they are summed.", "In meV per magnetic atom, the energy along a less that along b is made of +0.0343 from spin–orbit coupling in second variation with smearing, +0.0018 from removing the smearing and −0.0010 from the dipolar fields between the atoms (without a sample's shape). Half the change in each element's spin–orbit energy is V −0.0004, Fe +0.0062, Ru +0.0271. That splits what two elements cause together equally between them, and would add up to the first part if second order were exact.", "Orbital moments are means over a site's atoms, projected on orthogonalised (Löwdin) atomic orbitals, in second variation, and positive where parallel to the atom's spin.", "The dipolar part is summed over the spin density of the run without spin–orbit coupling. It leaves out each atom's field on itself, taking an atom to be all the points that lie nearest to it. With touching spheres as the atoms, it would be −0.0008 meV per magnetic atom, in place of −0.0010.", "In its projected form, r²SCAN sees the spin density only along the direction that is being tested, so a tilt of the spins away from that direction has no exchange field.", "The finest k-mesh has 3,920 points. The directions' energies are summed on it by tetrahedra, which have no smearing but converge more slowly with the k-mesh. The density, the spin and orbital moments and the elements' shares have a Gaussian smearing of 0.1 eV. The PAW data and the cutoff, of 561 eV, are the defaults of the DFT code."]}, "run_times": {"this_property": ["r²SCAN single point (8 atoms, 490 k-points, spin-polarised): 30 s on 4 vCPUs (Intel Xeon).", "NumPy and SciPy, dipolar sum over the spin density: 3 s on 4 vCPUs (Intel Xeon).", "r²SCAN single point with force-theorem magnetic anisotropy, continued from the converged state (8 atoms, 490 k-points, 3,920-point k-mesh for the non-self-consistent bands, spin-polarised): 4.4 min on 4 vCPUs (Intel Xeon).", "Together these used 20 vCPU-minutes."]}}